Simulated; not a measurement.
{"formula": "YTa3O9", "space_group": "Pnma", "property": "relaxed structure and formation energy", "method": {"name": "r²SCAN", "program": "dft", "known_error": "On oxides and halides in our tests, it missed measured formation enthalpies by 0.07 eV per atom and volumes by 1% on average. Its competing phases and elements may have used any of our builds. Put on one zero, their energies agreed within 0.13 meV per atom in nine of ten, but about one magnetic run in fifty ended in another state."}, "notes": ["A learned potential took the relaxation's first steps, and DFT finished it. No distortion of lower symmetry was looked for, except any that an order of spins or orbitals brings, so the crystal may be unstable against one.", "The values with spin–orbit coupling rest on a further run, with no atom moved. All the others leave it out.", "The hull is built from a list of measured and predicted phases of these elements, in the same method. Most of those were relaxed by a learned potential and then loosely by DFT, which in a few left the potential's cell as it was.", "In our tests the cohesive energies of 22 transition metals missed by 0.4 eV per atom on average, and a compound carries its elements' errors in proportion.", "A label such as Ta1 counts that element's sites, in the structure's order.", "The formation energy is relative to hcp Y (ferromagnetic in r²SCAN, unlike the real metal; the moments lower that metal by about 40 meV per Y atom), bcc Ta and O₂ molecules.", "The relaxed crystal is itself among the listed phases, one from the Materials Project.", "In a wide-gap oxide of Ti, V, Nb, Ta, Mo or W, the gap in r²SCAN is typically 0 to 15% below the measured edge of absorption, by our tests."], "structure": {"cell": {"a": 6.412, "b": 7.572, "c": 12.471}, "sites": [["Y", "4c", 0.0576, 0.25, 0.4671], ["Ta", "4a", 0, 0, 0], ["Ta", "8d", 0.1999, 0.0025, 0.7125], ["O", "4c", 0.1567, 0.25, 0.6678], ["O", "4c", 0.3009, 0.25, 0.1923], ["O", "4c", 0.4267, 0.25, 0.4719], ["O", "8d", 0.0115, 0.0465, 0.8427], ["O", "8d", 0.1088, 0.0375, 0.3316], ["O", "8d", 0.2043, 0.5311, 0.536]], "relaxed_in": "r²SCAN", "before_relaxation": {"source": "a calculated one from the Alexandria database", "space_group": "Pnma", "cell": {"a": 6.471, "b": 7.646, "c": 12.607}, "sites": [["Y", "4c", 0.0581, 0.25, 0.4659], ["Ta", "4a", 0, 0, 0], ["Ta", "8d", 0.2007, 0.0024, 0.7124], ["O", "4c", 0.1593, 0.25, 0.6692], ["O", "4c", 0.3002, 0.25, 0.1922], ["O", "4c", 0.4268, 0.25, 0.4733], ["O", "8d", 0.0127, 0.0441, 0.8428], ["O", "8d", 0.1078, 0.0376, 0.3314], ["O", "8d", 0.2042, 0.5314, 0.5358]]}}, "values": {"formation_energy_eV_per_atom": -3.299, "energy_above_hull_meV_per_atom": 13, "cohesive_energy_eV_per_atom": 7.42, "band_gap_eV": 3.27, "gap_is_direct": true, "least_direct_gap_eV": 3.27, "density_g_per_cm3": 8.51, "volume_Å3_per_atom": 11.64, "magnetic_order": "none", "formation_energy_with_spin_orbit_eV_per_atom": -3.295, "band_gap_with_spin_orbit_eV": 3.23, "least_direct_gap_with_spin_orbit_eV": 3.23, "dimensions_of_bonding": 3, "is_polar": false, "nearest_neighbours_Å": {"Ta–O": 1.93, "Y–O": 2.36}, "neighbours": {"Y": "9 O at 2.36 to 2.58 Å", "Ta1": "6 O (2 at 1.96, 2 at 1.98 and 2 at 1.99 Å) [TaO₆ octahedron, angles 80 to 100°]", "Ta2": "7 O at 1.93 to 2.22 Å", "O1, O2 and O3": "2 Ta at 1.93 to 1.98 Å (143 to 165° apart) and 1 Y at 2.37 to 2.58 Å", "O4": "3 Ta (1 at 1.99, 1 at 2.05 and 1 at 2.14 Å)", "O5": "2 Ta at 1.95 and 2.08 Å (112° apart) and 1 Y at 2.36 Å", "O6": "2 Ta at 1.96 and 2.22 Å and 2 Y at 2.36 and 2.48 Å"}, "shortest_distances_of_other_pairs_Å": {"Ta–Ta": 3.28, "Y–Ta": 3.38, "Y–Y": 3.94}, "lowest_mixture_of_other_formulas": [{"formula": "YTa7O19", "space_group": "P-6c2", "share_of_atoms": 0.692, "formation_energy_eV_per_atom": -3.201, "structure_is_from": "the Materials Project"}, {"formula": "YTaO4", "space_group": "P2/c", "share_of_atoms": 0.308, "formation_energy_eV_per_atom": -3.563, "structure_is_from": "the Materials Project"}], "energy_above_that_mixture_meV_per_atom": 13}, "notes_on_the_results": {"notes": ["Through its 9 O, Y shares faces with 2 Ta, edges with 2 Y and 4 Ta, and corners with 4 Ta. Through its 6 O, Ta1 shares edges with 2 Y and 2 Ta, and corners with 2 Y and 4 Ta (Ta–O–Ta 141 to 146°). Through its 7 O, Ta2 shares a face with 1 Y, edges with 1 Y and 3 Ta, and corners with 1 Y and 3 Ta.", "Another structure of this formula, one from the Materials Project in space group P2_1/m, lies 12 meV per atom below the crystal. That structure has a formation energy of −3.311 eV per atom and 12.4 Å³ per atom, and is listed with 26 atoms in its primitive cell. On its own mesh of k-points, that structure's gap is 4.0 eV in r²SCAN.", "No moments survive from a start with parallel spins.", "The band gap is direct, at Γ."]}, "run_times": {"relaxation_and_ground_state": ["The learned potential PET-MAD, first guess at the structure, which DFT may not use (52 atoms): 19 s on 4 vCPUs (AMD EPYC).", "r²SCAN single point, 2 runs (52 atoms): 15 s (18 k-points, spin-polarised) and 23 s (90 k-points) on 16 vCPUs (AMD EPYC).", "r²SCAN single point (52 atoms, 12 k-points): 19 s on 4 vCPUs (AMD EPYC).", "r²SCAN relaxation (52 atoms, 18 k-points, 6 steps): 17 s on 16 vCPUs (AMD EPYC).", "r²SCAN single point with band energies, 2 runs (52 atoms, 18 k-points): 11 s (bands at 4 k-points) and 28 s (bands at 48 k-points) on 16 vCPUs (AMD EPYC).", "r²SCAN+SOC single point with band energies (52 atoms, 12 k-points, bands at 12 k-points): 41 s on 16 vCPUs (AMD EPYC).", "Together these used 39 vCPU-minutes."]}}